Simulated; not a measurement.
{"formula": "SnS", "space_group": "P2_13", "property": "band gap under pressure", "method": {"name": "r²SCAN+rVV10, from cells of slightly less and more volume with the shape and atoms relaxed, at 0 K", "program": "dft", "known_error": "In our tests of r²SCAN on nine mostly stiff crystals without moments, the gap's dE/d ln V was on average 1.0 eV from the measured one and its dE/dP 7 meV per GPa, though a soft crystal's error per GPa can be many times that."}, "notes": ["The slopes leave out spin–orbit coupling, which can change them.", "The remaining notes are on the crystal's structure and ground state.", "The gap in r²SCAN+rVV10 is typically 20 to 30% too narrow, by our tests."], "caution": "Some of these results are doubtful; see the notes after them.", "values": {"gap_slope_with_pressure_meV_per_GPa": null, "gap_slope_with_log_volume_eV": null, "least_direct_gap_slope_with_log_volume_eV": null, "hydrostatic_bulk_modulus_GPa": 26.8}, "measured": ["Measured on SnS (alpha): bulk modulus 36.6 GPa.", "Measured on SnS (Pnma): bulk modulus 36.6 GPa (synchrotron powder XRD under pressure)."], "structure": {"cell": {"a": 11.708}, "sites": [["Sn", "4a", 0.0262, 0.0262, 0.0262], ["Sn", "4a", 0.476, 0.476, 0.476], ["Sn", "12b", 0.004, 0.2775, 0.7217], ["Sn", "12b", 0.0184, 0.2688, 0.2218], ["S", "4a", 0.2892, 0.2892, 0.2892], ["S", "4a", 0.7013, 0.7013, 0.7013], ["S", "12b", 0.006, 0.3045, 0.4435], ["S", "12b", 0.0106, 0.804, 0.5567]], "relaxed_in": "r²SCAN+rVV10", "starting_structure": "a calculated one from the Open Quantum Materials Database"}, "ground_state": {"method": "r²SCAN+rVV10", "program": "dft", "energy_above_hull_meV_per_atom": 7, "band_gap_eV": 1.63, "band_gap_with_spin_orbit_eV": 1.61, "magnetic_order": "none"}, "notes_on_the_results": {"notes": ["With 2% less and more volume (steps of 0.02 in ln V), and the shape and atoms relaxed, the pressure changes by +0.57 and −0.50 GPa, which is a bulk modulus of 26.8 GPa.", "The r²SCAN+rVV10 gap changes by −41 meV when squeezed and by +3 meV when stretched. Those make no single slope. The squeezed side alone gives a dE/d ln V of 2.04 eV and the stretched side 0.13, and neither counts as a result.", "The least direct gap changes by −34 meV when squeezed and by +2 meV when stretched. Those make no single slope. The squeezed side alone gives a dE/d ln V of 1.69 eV and the stretched side 0.11, and neither counts as a result.", "The remaining notes are on the crystal's structure and ground state.", "The crystal lies 7 meV per atom above another structure of this formula, a measured one (COD 8104281) in space group Pnma."]}, "run_times": {"this_property": ["r²SCAN+rVV10 relaxation in a fixed cell, 3 runs (64 atoms, 32 k-points): from 52 s (5 steps) to 76 s (4 steps) on 16 vCPUs, summing to 3.1 min.", "r²SCAN+rVV10 single point with band energies, 3 runs (64 atoms, 2×2×2 k-mesh): from 93 s to 1.9 min (both of those: bands at 25 k-points) on 16 vCPUs (Intel Xeon), summing to 5.0 min.", "Together these used 2.2 vCPU-hours."]}}